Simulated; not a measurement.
{"material": "amorphous La₆₁Al₃₉ oxynitride with 5% N", "nominal_atomic_percent": {"Al": 15.83, "La": 24.76, "N": 2.97, "O": 56.44}, "how_its_cells_were_made": "The learned potential PET-MAD-S 1.6 cooled 6 melts of about 101 atoms (starting temperature 3300 to 4100 K) at 73 to 89 K/ps, with its pressure corrected to DFT's, to 45% of their starting temperature, and then to 300 K in a few ps. VASP, in r²SCAN+rVV10 without spin, then relaxed each glass's atoms and volume at 0 K. Springs kept the hot anions from pairing. So fast a quench leaves more disorder than a real glass has, and the composition may really crystallise or unmix.", "cell": "Number 6 of 6. One cell's values scatter about the glass's.", "atoms_in_the_cell": {"Al": 16, "La": 25, "N": 3, "O": 57}, "structure": {"method": "A learned potential's quench, last relaxed in r²SCAN+rVV10 by our DFT code.", "cubic_cell_side_angstrom": 11.513, "positions_angstrom": {"Al": [[1.05, 4.71, 10.91], [3.71, 6.0, 2.72], [9.01, 0.96, 3.3], [3.6, 2.49, 4.28], [7.25, 0.9, 10.52], [2.04, 9.07, 9.96], [6.3, 7.36, 7.29], [2.06, 3.49, 2.0], [8.58, 11.31, 8.0], [6.66, 10.07, 0.76], [8.9, 3.58, 3.7], [10.28, 5.81, 1.97], [1.85, 0.64, 10.45], [9.07, 8.47, 1.78], [3.93, 11.26, 5.5], [7.05, 9.23, 9.64]], "La": [[10.45, 2.54, 1.02], [4.09, 2.59, 11.21], [10.42, 2.34, 9.04], [1.0, 6.6, 8.43], [2.5, 3.36, 7.91], [1.59, 0.34, 2.42], [1.03, 7.5, 0.9], [1.11, 5.56, 4.64], [4.7, 11.2, 8.7], [6.07, 1.84, 2.34], [3.9, 9.01, 2.18], [6.44, 4.08, 9.22], [7.13, 1.57, 5.98], [0.82, 10.82, 7.23], [4.4, 6.95, 10.22], [0.23, 2.14, 5.16], [6.92, 9.52, 4.55], [6.6, 5.63, 1.48], [11.23, 9.22, 3.93], [9.16, 6.27, 10.43], [9.08, 4.9, 6.83], [5.68, 4.98, 5.46], [9.57, 8.51, 7.37], [3.39, 8.13, 6.09], [10.16, 10.31, 10.87]], "N": [[11.08, 5.28, 0.33], [8.75, 6.69, 1.44], [7.38, 11.0, 9.35]], "O": [[10.2, 4.31, 2.86], [5.17, 0.42, 6.59], [5.33, 2.56, 4.6], [8.88, 1.55, 10.84], [2.05, 6.13, 10.63], [5.6, 7.59, 5.67], [2.88, 8.75, 11.45], [2.96, 1.56, 9.37], [10.73, 8.94, 1.25], [2.98, 0.86, 4.53], [8.88, 4.24, 9.13], [0.16, 0.98, 10.82], [0.36, 8.53, 10.1], [5.46, 5.97, 7.92], [4.38, 6.78, 1.29], [3.08, 10.43, 6.8], [8.37, 2.45, 2.38], [11.12, 4.33, 5.93], [2.22, 5.14, 2.46], [9.37, 2.13, 4.66], [7.47, 0.32, 3.8], [2.77, 0.52, 0.44], [8.34, 9.69, 0.71], [2.56, 3.5, 5.25], [2.3, 6.06, 6.59], [6.1, 9.51, 2.31], [1.81, 3.38, 0.28], [4.47, 9.96, 4.48], [7.81, 4.6, 4.51], [8.63, 8.45, 9.6], [8.95, 8.94, 3.5], [3.1, 7.25, 3.8], [5.95, 8.71, 8.34], [7.93, 6.98, 6.76], [8.83, 1.5, 7.63], [10.4, 0.52, 2.35], [6.43, 0.31, 0.53], [0.74, 4.14, 9.23], [5.88, 1.76, 9.73], [6.06, 3.46, 0.74], [11.36, 6.84, 3.02], [0.23, 11.31, 4.99], [8.13, 10.44, 6.51], [6.69, 5.98, 10.68], [0.79, 2.57, 2.76], [10.26, 6.5, 8.19], [0.26, 8.54, 6.28], [5.06, 5.1, 3.29], [4.01, 4.2, 9.57], [6.88, 3.66, 6.96], [3.5, 2.56, 2.47], [2.01, 10.72, 9.46], [2.86, 8.17, 8.67], [0.7, 1.72, 7.42], [1.63, 9.6, 2.62], [10.21, 10.72, 8.45], [5.88, 9.15, 10.98]]}}, "density": {"method": "The volume that VASP's r²SCAN+rVV10 gave after the learned potential's quench.", "known_error": "It was 4% from the measured density (root mean square) in 45 oxide glasses and dense films.", "g_per_cm3": 5.29}, "thermal_conductivity": {"method": "Calculated by the harmonic theory of Allen and Feldman, in r²SCAN+rVV10 without spin, by our plane-wave PAW DFT code. That relaxed the cell's atoms again at its volume, to 0.003 eV/Å, and found its force constants by perturbation theory, at 500 eV and Γ. They were interpolated to 4×4×4 wavevectors, with the long-ranged forces of the Born charges. A mode's diffusivity sums its couplings to the others by the heat flux, and we gave that sum's delta function a Gaussian's standard deviation of 0.98 meV, which is four spacings of the lower half of the modes. The modes have Bose–Einstein statistics, and the structure is frozen at every temperature. Anharmonicity, the long free paths of sound waves, any electrons' heat and a film's interfaces are left out.", "known_error": "It usually reads low, and it failed its check on films. For about 55 bulk oxide glasses at room temperature, it gave a median 0.8 of the measured value, and 0.65 to 1.1 for eight in ten. About a quarter of those were measured as diffusivities, which we multiplied by our own heat capacities. For 19 oxide and nitride films the median was 0.8 too, but that range was 0.5 to 1.6, and it predicted the changes between one laboratory's films no better than assuming none. In–Zn and In–Ga–Zn oxides read 0.45 to 0.75, and no oxide of Hf or Zr could be checked. Other temperatures are nearly unchecked, and the cold values can be much lower still, as Si₃N₄'s was at 100 K.", "at_300_k_w_per_m_k": 0.74, "along_x_y_and_z_at_300_k_w_per_m_k": [0.697, 0.77, 0.752], "by_temperature_w_per_m_k": {"100 K": 0.403, "150 K": 0.539, "200 K": 0.633, "250 K": 0.696, "300 K": 0.74, "400 K": 0.793, "500 K": 0.823, "600 K": 0.84}}, "dielectric_response": {"method": "Perturbation theory in r²SCAN+rVV10 by our DFT code, on a shifted 2×2×2 mesh, with the ions' part from the harmonic modes at Γ. One soft mode can dominate that part in a cell.", "known_error": "These weren't themselves checked against measurements. In 356 oxide cells both constants were a median 2% above those of a method in VASP, whose static constant erred by about 25% against measured oxides. That one was 1.6 to 1.8 times too high for five of nine films with much La or Zr, and only 0.4 to 0.6 of the four highest measured constants, those of Nb₂O₅, SrTa₂O₆, LaLuO₃ and a bismuth borate.", "electronic_dielectric_constant": 3.85, "static_dielectric_constant": 20.1, "mean_born_charges_e": {"Al": 2.55, "La": 4.03, "N": -2.6, "O": -2.35}}, "run_times": ["r²SCAN+rVV10 relaxation, perturbation theory with a field and Allen–Feldman sums in our DFT code (101 atoms): 622 s on 16 vCPUs (AMD EPYC)."]}